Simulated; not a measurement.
{"formula": "Sc2RhIrGa4", "space_group": "Amm2", "property": "electric field gradients and quadrupole couplings", "method": {"name": "r²SCAN", "program": "dft", "known_error": "These runs use's own PAW data, which differ from the ground state's."}, "notes": ["The gradients are for atoms at rest. Vzz is the tensor's principal value of largest size. A coupling is the size of eQVzz/h, for the isotope's tabulated quadrupole moment Q (Stone, IAEA, INDC(NDS)-0833, 2021). A site's number counts its element's sites in the structure's order.", "Spin–orbit coupling is left out, which can move the gradients at and beside Ir. In our tests it moved some heavy elements' by next to nothing, and Bi's in Bi₂Se₃ by over half."], "caution": "Some of these results are doubtful; see the notes after them.", "values": {"sites": {"Sc1": {"Vzz_1e21_V_per_m2": -3.28, "asymmetry": 0.79, "isotope": "45Sc", "quadrupole_coupling_size_MHz": 17.5, "highest_NQR_line_MHz": 3.49}, "Sc2": {"Vzz_1e21_V_per_m2": -4.18, "asymmetry": 0.69, "isotope": "45Sc", "quadrupole_coupling_size_MHz": 22.2, "highest_NQR_line_MHz": 4.53}, "Rh": {"Vzz_1e21_V_per_m2": 4.35, "asymmetry": 0.68}, "Ir": {"Vzz_1e21_V_per_m2": 12.4, "asymmetry": 0.51, "Vzz_axis": "along a", "isotope": "191Ir", "quadrupole_coupling_size_MHz": 245, "highest_NQR_line_MHz": 128}, "Ga1": {"Vzz_1e21_V_per_m2": 4.72, "asymmetry": 0.22, "isotope": "69Ga", "quadrupole_coupling_size_MHz": 19.5, "highest_NQR_line_MHz": 9.83}, "Ga2": {"Vzz_1e21_V_per_m2": 5.39, "asymmetry": 0.26, "isotope": "69Ga", "quadrupole_coupling_size_MHz": 22.3, "highest_NQR_line_MHz": 11.3}}}, "structure": {"cell": {"a": 6.56, "b": 4.206, "c": 9.63}, "sites": [["Sc", "2a", 0, 0, 0], ["Sc", "2b", 0.5, 0, 0.1633], ["Rh", "2a", 0, 0, 0.2827], ["Ir", "2b", 0.5, 0, 0.8775], ["Ga", "4c", 0.1976, 0, 0.7133], ["Ga", "4c", 0.2992, 0, 0.4477]], "relaxed_in": "r²SCAN", "starting_structure": "a calculated one from the Open Quantum Materials Database"}, "ground_state": {"method": "r²SCAN", "program": "dft", "energy_above_hull_meV_per_atom": 34, "magnetic_order": "none"}, "notes_on_the_results": {"notes": ["By Löwdin's projections in the DFT code, Ir's d orbitals hold 8.13 electrons, and dxy + dx²−y² − (dxz + dyz)/2 − dz² is +0.03, with z along the axis of Vzz. These counts move charge from anions to cations, so they compare only between sites with like neighbours, and to about 0.03 electron. A positive imbalance makes Vzz more positive, but uneven p orbitals, which aren't counted, often outweigh it.", "The gradient at Ir is less sure than the known error says.", "At Sc1, Sc2, Rh, Ga1 and Ga2, a coarser mesh of k-points may change the gradient by up to a quarter, or by 0.04 × 10²¹ V/m² where it is small."]}, "run_times": {"this_property": ["r²SCAN single point with electric field gradients (8 atoms, 3,240 k-points): 5.5 min on 4 vCPUs (Intel Xeon).", "r²SCAN single point with electric field gradients on a coarser k-mesh as a check (8 atoms, 1,350 k-points): 86 s on 4 vCPUs (Intel Xeon).", "r²SCAN single point (8 atoms, 750 k-points): 82 s on 4 vCPUs (AMD EPYC).", "Together these used 33 vCPU-minutes."]}}